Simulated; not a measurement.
{"formula": "ZnIn2TeSe3", "space_group": "P1", "property": "refractive index and optical absorption", "method": {"name": "r²SCAN+rVV10 by independent particles, moved to HSE06's gap, without excitons, local fields, phonons or spin–orbit coupling", "program": "dft", "known_error": "In our tests on 54 crystals with direct gaps over 1.2 eV, it missed the refractive index measured below the gap by 3% on average, while Abbe numbers were about a quarter too high, and absorption near the edge was often only half the measured."}, "notes": ["If p, d or f levels of Te form a band edge, spin–orbit coupling mixes them, which can shrink the spread between polarisations.", "The onsets share the error of HSE06's gap. In our tests on 150 semiconductors to which it gave 1 to 4 eV, HSE06 missed the measured gap by 0.3 eV on average, and was up to about 1 eV too narrow in ionic ones.", "The remaining notes are on the crystal's structure and ground state.", "The gap in r²SCAN+rVV10 is typically 20 to 30% too narrow, by our tests."], "caution": "Some of these results are doubtful; see the notes after them.", "structure": {"cell": {"a": 5.817, "b": 5.836, "c": 7.105, "alpha": 113.3, "beta": 113.18, "gamma": 90.82}, "sites": [["Zn", "1a", 0, 0, 0], ["In", "1a", 0.2588, 0.7745, 0.5139], ["In", "1a", 0.4881, 0.5154, 0.0026], ["Te", "1a", 0.8619, 0.3536, 0.2822], ["Se", "1a", 0.0892, 0.1414, 0.7466], ["Se", "1a", 0.385, 0.9214, 0.26], ["Se", "1a", 0.6464, 0.6243, 0.7455]], "relaxed_in": "r²SCAN+rVV10", "starting_structure": "a calculated one from the Open Quantum Materials Database"}, "values": {"refractive_index_at_long_wavelengths": 2.71, "electronic_permittivity": 7.33, "refractive_index_at_589_nm": 3.08, "refractive_index_at_589_nm_by_polarisation": {"at 41° from c": 3.05, "at 37° from a": 3.07, "at 24° from b": 3.12}, "birefringence_at_long_wavelengths": 0.077, "birefringence_at_589_nm": 0.065, "abbe_number": null, "onset_of_direct_absorption_at_1_per_μm_eV": 1.8, "onset_above_band_gap_eV": 0.15, "onset_of_direct_absorption_at_10_per_μm_eV": 2.77, "direct_absorption_at_589_nm_per_μm": 3.4, "efficiency_of_an_ideal_solar_cell_0.5_μm_thick_by_direct_absorption_percent": 25.1}, "ground_state": {"method": "r²SCAN+rVV10", "program": "dft", "energy_above_hull_meV_per_atom": 9, "magnetic_order": "none"}, "notes_on_the_results": {"notes": ["Every transition is moved up by 0.42 eV, which makes the least direct gap 1.66 eV, as in HSE06. That is also its band gap.", "The transition across r²SCAN+rVV10's least direct gap, at Γ, is allowed: its Kane energy 2|p|²/m is 3.23 eV, as a mean over polarisations.", "Some polarisation reaches 1 per μm at 1.68 eV, and at 2.02 eV all of them do, a spread of 0.34 eV. The first polarisation lies at 27° from c and the last at 59° from a, 88° apart.", "Up to 9 eV, the mean ε₂, smoothed, has a peak of 12 at 5.5 eV.", "Light of 589 nm lies above the direct gap, so the index there is the real part of a complex one, which we haven't tested and which can change fast with the wavelength. The mean index rises by 0.1739 from 656 to 486 nm, for an Abbe number of 12.0, which doesn't count, since the crystal absorbs at or near those wavelengths.", "Sunlight (AM1.5G) offers 23.8 mA/cm² above the band gap of 1.66 eV, of which a film 500 nm thick on a mirror, with no reflection at its front, absorbs 20.1. With only the radiative loss of a perfect absorber with that gap, a film's efficiency would be 25.1%.", "Spin–orbit coupling, which is left out, narrows the least direct gap by 0.12 eV, and may move the onsets by as much."]}, "run_times": {"this_property": ["HSE06 single point with band energies (7 atoms, 100 k-points, bands at 3 k-points): 48 s on 16 vCPUs (AMD EPYC).", "r²SCAN+rVV10 single point with independent-particle optics, 2 runs (7 atoms, 96 k-points): 41 s (1 k-point for the optics, 12 empty bands) and 11 min (36 empty bands) on 4 vCPUs (AMD EPYC).", "Together these used 59 vCPU-minutes."]}}